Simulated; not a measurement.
{"series": "Ions by the loss of Cl from TiCl(OMe)ₙ, in the gas", "what_changes": "the number of OMe ligands, n", "about": "These values are gathered from the members' own records, and the series may have further members that aren't given here. A pair of members is compared in the methods that have both. The methods disagree on it if two put it in opposite orders, each by more than any stated margin, and it's otherwise too close to tell if one is within that margin. Signs are counted likewise. A percentage is null where the mean size is within the margin. Agreement between methods doesn't show that they're right.", "quantities": [{"quantity": "the threshold at 0 K of dissociative attachment, with the electron on what is lost, in eV", "methods_and_checks": ["A threshold is the least energy that an electron has to bring for the parts at rest, with no barrier or resonance calculated, and a negative one means that the step gives out energy. Single points in PySCF, in a triple-zeta basis with diffuse functions (quadruple zeta for CCSD(T)), on ωB97X-D3(BJ) structures, with a shared spin–orbit shift and, unless the value is vertical, zero-point energy. A member may never have been made. Each ion has the lowest form that any start reached. Other isomers weren't searched for, and may lie lower. Thresholds of attachment aren't checked against measurements."], "members": [{"member": "e⁻ + TiCl → Ti + Cl⁻", "note": "The methods disagree on the spin of Ti: the quintet is lower in r²SCAN-D4, by up to 0.37 eV. The relaxed Ti is taken as the triplet in every method.", "ωB97M-V": 0.75, "PBE0-D3(BJ)": 1.18, "r²SCAN-D4": 1.58, "B2GP-PLYP-D3(BJ)": 0.77, "CCSD(T)": 0.7}, {"member": "e⁻ + TiCl(OMe) → Ti(OMe) + Cl⁻", "note": "The methods disagree on the spin of Ti(OMe): the doublet is lower in ωB97M-V, by up to 0.06 eV. The relaxed Ti(OMe) is taken as the quartet in every method.", "ωB97M-V": 1.69, "PBE0-D3(BJ)": 1.69, "r²SCAN-D4": 1.73, "B2GP-PLYP-D3(BJ)": 1.87, "CCSD(T)": 1.92}, {"member": "e⁻ + TiCl(OMe)2 → Ti(OMe)2 + Cl⁻", "ωB97M-V": 1.31, "PBE0-D3(BJ)": 1.35, "r²SCAN-D4": 1.45, "B2GP-PLYP-D3(BJ)": 1.39, "CCSD(T)": 1.48}, {"member": "e⁻ + TiCl(OMe)3 → Ti(OMe)3 + Cl⁻", "ωB97M-V": 0.57, "PBE0-D3(BJ)": 0.73, "r²SCAN-D4": 0.99, "B2GP-PLYP-D3(BJ)": 0.9}], "agreement": {"margin": 0.05, "all methods": {"on_each_member's_sign": {"agree": 4, "disagree": 0}, "on_each_pair's_order": {"agree": 4, "disagree": 2}}, "PBE0-D3(BJ) against ωB97M-V": {"on_each_member's_sign": {"agree": 4, "disagree": 0}, "on_each_pair's_order": {"agree": 6, "disagree": 0}, "mean_difference": 0.158, "mean_absolute_difference_as_percent_of_the_mean_size": 14.6, "mean_absolute_difference_in_changes_between_members_as_percent_of_their_mean_size": 36.0}, "r²SCAN-D4 against ωB97M-V": {"on_each_member's_sign": {"agree": 4, "disagree": 0}, "on_each_pair's_order": {"agree": 5, "disagree": 1}, "mean_difference": 0.358, "mean_absolute_difference_as_percent_of_the_mean_size": 33.1, "mean_absolute_difference_in_changes_between_members_as_percent_of_their_mean_size": 67.6}, "B2GP-PLYP-D3(BJ) against ωB97M-V": {"on_each_member's_sign": {"agree": 4, "disagree": 0}, "on_each_pair's_order": {"agree": 5, "disagree": 1}, "mean_difference": 0.153, "mean_absolute_difference_as_percent_of_the_mean_size": 14.1, "mean_absolute_difference_in_changes_between_members_as_percent_of_their_mean_size": 26.3}, "CCSD(T) against ωB97M-V": {"on_each_member's_sign": {"agree": 3, "disagree": 0}, "on_each_pair's_order": {"agree": 3, "disagree": 0}, "mean_difference": 0.117, "mean_absolute_difference_as_percent_of_the_mean_size": 12.0, "mean_absolute_difference_in_changes_between_members_as_percent_of_their_mean_size": 29.8}}}, {"quantity": "the threshold at 0 K of dissociative ionisation, in eV", "methods_and_checks": ["A threshold is the least energy that an electron has to bring for the parts at rest, with no barrier or resonance calculated, and a negative one means that the step gives out energy. Single points in PySCF, in a triple-zeta basis with diffuse functions (quadruple zeta for CCSD(T)), on ωB97X-D3(BJ) structures, with a shared spin–orbit shift and, unless the value is vertical, zero-point energy. A member may never have been made. Each ion has the lowest form that any start reached. Other isomers weren't searched for, and may lie lower. The check that follows covers only the members that are marked as within it. On 16 measured thresholds of dissociative ionisation (of halomethanes, three hydrides and three carbonyls), ωB97M-V is off by a mean of 0.25 eV (2.1%), which passes the limit of 3% that was set beforehand, as do its trends."], "members": [{"member": "e⁻ + TiCl → Ti⁺ + Cl + 2 e⁻", "note": "ωB97M-V is 0.38 eV from CCSD(T) for this value, so the main value is unsure.", "ωB97M-V": 10.93, "PBE0-D3(BJ)": 11.12, "r²SCAN-D4": 11.27, "B2GP-PLYP-D3(BJ)": 11.09, "CCSD(T)": 11.31}, {"member": "e⁻ + TiCl(OMe) → Ti(OMe)⁺ + Cl + 2 e⁻", "ωB97M-V": 11.32, "PBE0-D3(BJ)": 11.32, "r²SCAN-D4": 11.34, "B2GP-PLYP-D3(BJ)": 11.36, "CCSD(T)": 11.44}, {"member": "e⁻ + TiCl(OMe)2 → Ti(OMe)2⁺ + Cl + 2 e⁻", "ωB97M-V": 11.25, "PBE0-D3(BJ)": 11.25, "r²SCAN-D4": 11.36, "B2GP-PLYP-D3(BJ)": 11.23, "CCSD(T)": 11.37}, {"member": "e⁻ + TiCl(OMe)3 → Ti(OMe)3⁺ + Cl + 2 e⁻", "ωB97M-V": 10.92, "PBE0-D3(BJ)": 10.88, "r²SCAN-D4": 10.96, "B2GP-PLYP-D3(BJ)": 10.84}], "agreement": {"margin": 0.05, "all methods": {"on_each_member's_sign": {"agree": 4, "disagree": 0}, "on_each_pair's_order": {"agree": 4, "disagree": 0, "too_close_to_tell": 2}}, "PBE0-D3(BJ) against ωB97M-V": {"on_each_member's_sign": {"agree": 4, "disagree": 0}, "on_each_pair's_order": {"agree": 5, "disagree": 0, "too_close_to_tell": 1}, "mean_difference": 0.0375, "mean_absolute_difference_as_percent_of_the_mean_size": 0.5, "mean_absolute_difference_in_changes_between_members_as_percent_of_their_mean_size": 45.4}, "r²SCAN-D4 against ωB97M-V": {"on_each_member's_sign": {"agree": 4, "disagree": 0}, "on_each_pair's_order": {"agree": 4, "disagree": 0, "too_close_to_tell": 2}, "mean_difference": 0.127, "mean_absolute_difference_as_percent_of_the_mean_size": 1.1, "mean_absolute_difference_in_changes_between_members_as_percent_of_their_mean_size": 67.8}, "B2GP-PLYP-D3(BJ) against ωB97M-V": {"on_each_member's_sign": {"agree": 4, "disagree": 0}, "on_each_pair's_order": {"agree": 5, "disagree": 0, "too_close_to_tell": 1}, "mean_difference": 0.025, "mean_absolute_difference_as_percent_of_the_mean_size": 0.7, "mean_absolute_difference_in_changes_between_members_as_percent_of_their_mean_size": 51.3}, "CCSD(T) against ωB97M-V": {"on_each_member's_sign": {"agree": 3, "disagree": 0}, "on_each_pair's_order": {"agree": 3, "disagree": 0}, "mean_difference": 0.207, "mean_absolute_difference_as_percent_of_the_mean_size": 1.9, "mean_absolute_difference_in_changes_between_members_as_percent_of_their_mean_size": 66.7}}}, {"quantity": "the threshold at 0 K of dissociative attachment, with the electron on what remains, in eV", "methods_and_checks": ["A threshold is the least energy that an electron has to bring for the parts at rest, with no barrier or resonance calculated, and a negative one means that the step gives out energy. Single points in PySCF, in a triple-zeta basis with diffuse functions (quadruple zeta for CCSD(T)), on ωB97X-D3(BJ) structures, with a shared spin–orbit shift and, unless the value is vertical, zero-point energy. A member may never have been made. Each ion has the lowest form that any start reached. Other isomers weren't searched for, and may lie lower. Thresholds of attachment aren't checked against measurements."], "members": [{"member": "e⁻ + TiCl → Ti⁻ + Cl", "ωB97M-V": 4.27, "PBE0-D3(BJ)": 4.32, "r²SCAN-D4": 4.32, "B2GP-PLYP-D3(BJ)": 4.39, "CCSD(T)": 4.33}, {"member": "e⁻ + TiCl(OMe) → Ti(OMe)⁻ + Cl", "ωB97M-V": 4.5, "PBE0-D3(BJ)": 4.6, "r²SCAN-D4": 4.74, "B2GP-PLYP-D3(BJ)": 4.67, "CCSD(T)": 4.57}, {"member": "e⁻ + TiCl(OMe)2 → Ti(OMe)2⁻ + Cl", "note": "In the reference determinant of B2GP-PLYP-D3(BJ), Ti(OMe)2⁻ is a mixture of spins (⟨S²⟩ is 1.08, against 0.75 for a pure doublet), which makes B2GP-PLYP-D3(BJ) less sure.", "ωB97M-V": 4.32, "PBE0-D3(BJ)": 4.48, "r²SCAN-D4": 4.68, "B2GP-PLYP-D3(BJ)": 4.51, "CCSD(T)": 4.42}, {"member": "e⁻ + TiCl(OMe)3 → Ti(OMe)3⁻ + Cl", "ωB97M-V": 4.1, "PBE0-D3(BJ)": 4.35, "r²SCAN-D4": 4.61, "B2GP-PLYP-D3(BJ)": 4.45}], "agreement": {"margin": 0.05, "all methods": {"on_each_member's_sign": {"agree": 4, "disagree": 0}, "on_each_pair's_order": {"agree": 4, "disagree": 1, "too_close_to_tell": 1}}, "PBE0-D3(BJ) against ωB97M-V": {"on_each_member's_sign": {"agree": 4, "disagree": 0}, "on_each_pair's_order": {"agree": 4, "disagree": 0, "too_close_to_tell": 2}, "mean_difference": 0.14, "mean_absolute_difference_as_percent_of_the_mean_size": 3.3, "mean_absolute_difference_in_changes_between_members_as_percent_of_their_mean_size": 52.8}, "r²SCAN-D4 against ωB97M-V": {"on_each_member's_sign": {"agree": 4, "disagree": 0}, "on_each_pair's_order": {"agree": 4, "disagree": 1, "too_close_to_tell": 1}, "mean_difference": 0.29, "mean_absolute_difference_as_percent_of_the_mean_size": 6.7, "mean_absolute_difference_in_changes_between_members_as_percent_of_their_mean_size": 120.0}, "B2GP-PLYP-D3(BJ) against ωB97M-V": {"on_each_member's_sign": {"agree": 4, "disagree": 0}, "on_each_pair's_order": {"agree": 4, "disagree": 1, "too_close_to_tell": 1}, "mean_difference": 0.208, "mean_absolute_difference_as_percent_of_the_mean_size": 4.8, "mean_absolute_difference_in_changes_between_members_as_percent_of_their_mean_size": 56.8}, "CCSD(T) against ωB97M-V": {"on_each_member's_sign": {"agree": 3, "disagree": 0}, "on_each_pair's_order": {"agree": 2, "disagree": 0, "too_close_to_tell": 1}, "mean_difference": 0.0767, "mean_absolute_difference_as_percent_of_the_mean_size": 1.8, "mean_absolute_difference_in_changes_between_members_as_percent_of_their_mean_size": 17.4}}}]}